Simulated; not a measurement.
{"formula": "Hf2TiInC", "space_group": "P4/mmm", "property": "Bader charges", "method": {"name": "r²SCAN, with Bader's analysis of the density", "program": "our DFT code", "known_error": "In our tests on over 100 crystals, our DFT code's and VASP's mean charges of an element differed by 0.01 e in the median, and by about 0.3 e at most, in perchlorates, where our DFT code's match a calculation with all the electrons."}, "notes": ["A Bader charge is not an oxidation state: in a salt it's usually smaller, and in an alloy it also counts how the atoms share the space.", "Our own script averages the atoms' charges, and gives any maximum of the density on a bond between two like atoms of a non-metal or metalloid to those atoms.", "Electrons between the atoms, as in an electride, count as an atom's unless the density has a maximum there.", "The values leave out spin–orbit coupling.", "The remaining notes are on the crystal's structure and ground state.", "r²SCAN can give a metal moments that are too large, or that the real one lacks, and can choose the wrong order."], "caution": "The crystal's structure or ground state is in some doubt; see the notes after the results.", "structure": {"cell": {"a": 4.513, "c": 4.236}, "sites": [["Hf", "2e", 0, 0.5, 0.5], ["Ti", "1a", 0, 0, 0], ["In", "1c", 0.5, 0.5, 0], ["C", "1b", 0, 0, 0.5]], "relaxed_in": "r²SCAN", "starting_structure": "a calculated one from the Alexandria database"}, "values": {"mean_charges_e": {"Hf": 1.35, "Ti": 1.21, "In": -1.49, "C": -2.42}, "mean_basin_volumes_Å3": {"Hf": 15.7, "Ti": 12.0, "In": 28.5, "C": 14.5}}, "ground_state": {"method": "r²SCAN", "program": "our DFT code", "energy_above_hull_meV_per_atom": 71, "magnetic_order": "antiferromagnetic", "kind_of_order_is_decided_in_this_method": false}, "notes_on_the_results": {"notes": ["The remaining notes are on the crystal's structure and ground state.", "The magnetic order is undecided, since the lowest states are too close to rank with confidence."]}, "run_times": {"this_property": ["Our DFT code, r²SCAN single point with Bader charges (10 atoms, 504 k-points, spin-polarised): 66 s on 4 vCPUs (AMD EPYC)."]}}